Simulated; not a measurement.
{"material": "amorphous Hf₄₅Si₃₂Al₂₃ oxide", "family": "amorphous high-κ oxides", "design": {"base": "Hf", "second": "Al", "second_percent": 23, "third": "Si", "third_percent": 32, "fourth": null, "fourth_percent": 0, "nitrogen": 0}, "nominal_atomic_percent": {"Al": 7.97, "Hf": 15.6, "O": 65.34, "Si": 11.09}, "method": "One cell of this glass, which learned potentials quenched from the melt and DFT then relaxed. One cell's values scatter about the glass's. Springs kept the hot anions from pairing. So fast a quench leaves more disorder than a real glass has, and the composition may really crystallise or unmix. VASP then calculated the cells in r²SCAN+rVV10 at one k-point, without spin. A cell counts as relaxed if no force is over 0.15 eV/Å. A learned potential proposes how the ions follow a strain or a field, and directions in which it slides are pinned. That can leave one cell's modulus a fifth too high. The moduli are Voigt's averages, an upper bound. Neighbours are counted within 1.32 times the cation's usual distance to its three nearest anions, and their means are over the cations. The mean bond length averages each kind of bond's median. The formation energy is from the elements' crystals and molecules, whose runs had their own cutoff and k-meshes, with no correction. The electrons' responses are plain r²SCAN's. The spectrum is of independent electrons on a finer mesh, with the empty bands raised by HSE06's shift. Tauc's line is fitted where α is 30,000 to 200,000 per cm, and no gap is given where it ends well below the cells' lowest transitions. The index is at 633 nm, from ε∞ in a finite field, with that spectrum's dispersion.", "check_against_measurements": {"summary": "Against measurements on dense films and bulk glasses of oxides and oxynitrides, this method's mean error, and its root-mean-square error in a change, were: density 1% low and 5% (45 cases); Young's modulus 18% low and 21% (29 cases); index 1% high and 3% (34 cases); dielectric constant κ 3% low and 37% (76 cases); Tauc gap 13% low and 23% (31 cases, and 1 with no value). Over amorphous materials of all sorts, they were 1% high and 2% for 50 bond lengths, and 1% high and 13% for 53 coordination numbers. No formation energy or thermal conductivity was compared.", "properties": {"density": {"bar": "met", "least_change_taken_as_resolved": "12%"}, "Young's modulus": {"bar": "missed, with an error in a change of 21% (23% among films), against a bar of 11% and 64% for predicting no change", "least_change_taken_as_resolved": "26%"}, "refractive index": {"bar": "missed, with an error in a change of 4.1% among films, against a bar of 3.5% and 19% for predicting no change", "least_change_taken_as_resolved": "7%"}, "dielectric constant κ": {"bar": "missed, with an error in a change of 37% (45% among films), against a bar of 15% and 90% for predicting no change", "least_change_taken_as_resolved": "57%"}, "Tauc gap": {"bar": "missed, with an error in a change of 23%, against a bar of 9% and 39% for predicting no change", "least_change_taken_as_resolved": "26%"}, "mean bond length": {"bar": "missed, with an error in a change of 2.7% among films, against a bar of 2% and 22% for predicting no change", "least_change_taken_as_resolved": "4%"}, "mean coordination number": {"bar": "missed, with an error in a change of 13% (15% among films), against a bar of 10% and 69% for predicting no change", "least_change_taken_as_resolved": "17%"}}}, "atoms_in_the_cell": {"Al": 8, "Hf": 16, "O": 66, "Si": 11}, "density_g_per_cm3": 5.873, "youngs_modulus_gpa": 134.705, "mean_coordination": 5.343, "mean_bond_length_angstrom": 1.935, "formation_energy_ev_per_atom": -3.325, "static_dielectric_constant": 10.602, "refractive_index": 1.819, "tauc_gap_ev": 5.954, "bulk_modulus_gpa": 108.764, "shear_modulus_gpa": 52.067, "electronic_dielectric_constant": 3.239, "hse06_gap_between_levels_at_gamma_ev": 5.196, "failures": [], "structure_from_the_learned_potential": {"cubic_cell_side_angstrom": 10.806, "positions_angstrom": {"Al": [[5.607, 9.073, 9.018], [4.138, 4.687, 1.352], [7.729, 1.528, 5.824], [10.492, 1.453, 0.992], [9.116, 6.495, 6.818], [1.799, 0.383, 4.705], [0.361, 9.668, 10.467], [1.956, 3.429, 6.062]], "Hf": [[6.654, 3.698, 7.656], [4.381, 1.341, 6.818], [9.486, 4.132, 5.183], [3.717, 4.604, 9.024], [6.013, 6.678, 6.147], [9.523, 7.087, 10.251], [7.481, 2.278, 2.682], [7.843, 10.324, 0.747], [4.504, 1.931, 1.258], [1.088, 4.796, 0.364], [1.353, 3.549, 3.08], [0.698, 0.78, 7.657], [6.491, 5.209, 3.085], [0.945, 7.741, 8.329], [3.213, 7.748, 10.711], [8.343, 8.039, 3.829]], "O": [[7.715, 6.555, 10.212], [2.461, 4.884, 7.04], [0.611, 0.01, 5.938], [9.679, 1.145, 8.247], [3.818, 0.774, 10.639], [3.096, 5.734, 0.262], [0.699, 9.743, 8.699], [4.57, 6.212, 7.451], [4.51, 3.214, 7.828], [7.806, 0.006, 6.754], [9.087, 1.596, 4.628], [6.832, 9.327, 4.882], [10.061, 5.668, 0.848], [5.127, 0.12, 8.347], [4.744, 10.71, 5.517], [5.251, 7.457, 10.021], [3.096, 3.307, 1.985], [3.246, 8.888, 1.485], [5.449, 4.875, 5.112], [7.679, 3.865, 4.053], [0.471, 3.018, 1.177], [6.809, 9.671, 10.102], [10.076, 4.226, 3.14], [6.14, 2.156, 6.376], [6.691, 0.959, 4.118], [0.631, 1.079, 3.51], [1.16, 8.044, 10.506], [0.781, 0.259, 0.48], [3.488, 0.734, 2.464], [5.792, 5.626, 1.034], [9.716, 7.488, 8.238], [9.347, 6.145, 5.067], [0.867, 2.881, 7.456], [6.212, 8.578, 7.373], [7.76, 8.983, 2.192], [2.87, 4.107, 4.583], [3.73, 9.26, 9.366], [8.352, 3.106, 6.554], [5.862, 4.994, 9.242], [3.651, 6.63, 5.289], [8.301, 6.222, 2.56], [8.154, 3.838, 1.459], [1.772, 3.97, 9.404], [5.71, 3.297, 2.419], [0.271, 5.807, 9.411], [9.984, 3.476, 9.411], [9.537, 9.041, 0.002], [1.767, 7.508, 6.6], [2.708, 6.739, 8.739], [6.593, 6.936, 4.222], [1.478, 5.286, 2.252], [0.566, 3.482, 4.999], [7.445, 5.655, 7.057], [8.343, 8.067, 6.149], [4.328, 3.546, 10.699], [7.483, 2.63, 9.049], [4.348, 5.579, 2.942], [2.729, 0.775, 8.204], [2.496, 9.778, 3.978], [9.61, 9.713, 4.02], [10.254, 5.011, 7.169], [9.058, 1.322, 10.704], [6.52, 1.033, 1.342], [2.663, 1.738, 5.685], [5.068, 9.677, 3.096], [9.244, 0.884, 2.246]], "Si": [[3.755, 0.093, 9.249], [6.182, 6.124, 10.347], [0.289, 4.206, 8.41], [5.759, 10.442, 4.313], [7.382, 9.34, 6.455], [3.973, 5.255, 4.476], [9.176, 4.945, 2.018], [2.999, 6.451, 6.88], [3.48, 9.936, 2.721], [9.915, 0.471, 3.763], [9.0, 2.155, 9.292]]}}, "structure_relaxed_by_dft": {"cubic_cell_side_angstrom": 10.785, "positions_angstrom": {"Al": [[5.578, 9.05, 9.006], [4.161, 4.662, 1.347], [7.709, 1.534, 5.807], [10.471, 1.441, 1.011], [9.092, 6.474, 6.807], [1.806, 0.389, 4.685], [0.364, 9.648, 10.447], [1.953, 3.424, 6.058]], "Hf": [[6.633, 3.697, 7.632], [4.368, 1.34, 6.814], [9.461, 4.12, 5.171], [3.713, 4.601, 9.01], [6.008, 6.698, 6.124], [9.526, 7.081, 10.231], [7.467, 2.278, 2.663], [7.83, 10.292, 0.75], [4.496, 1.924, 1.25], [1.103, 4.769, 0.372], [1.35, 3.537, 3.084], [0.689, 0.781, 7.628], [6.482, 5.202, 3.068], [0.939, 7.728, 8.3], [3.2, 7.719, 10.69], [8.345, 8.008, 3.837]], "O": [[7.716, 6.552, 10.188], [2.444, 4.88, 7.026], [0.588, 0.023, 5.899], [9.659, 1.148, 8.245], [3.809, 0.733, 10.638], [3.106, 5.707, 0.258], [0.701, 9.731, 8.68], [4.573, 6.199, 7.43], [4.49, 3.212, 7.801], [7.8, 0.018, 6.741], [9.082, 1.619, 4.63], [6.814, 9.298, 4.884], [10.058, 5.653, 0.835], [5.104, 0.11, 8.339], [4.73, 10.692, 5.507], [5.232, 7.44, 9.999], [3.077, 3.308, 1.951], [3.229, 8.876, 1.473], [5.449, 4.869, 5.102], [7.658, 3.853, 4.041], [0.468, 3.004, 1.18], [6.777, 9.641, 10.094], [10.054, 4.203, 3.131], [6.12, 2.151, 6.356], [6.7, 0.954, 4.116], [0.637, 1.098, 3.491], [1.142, 8.012, 10.475], [0.787, 0.253, 0.492], [3.474, 0.744, 2.489], [5.799, 5.609, 1.026], [9.69, 7.474, 8.215], [9.322, 6.144, 5.046], [0.862, 2.876, 7.447], [6.194, 8.564, 7.369], [7.758, 8.961, 2.198], [2.876, 4.083, 4.575], [3.693, 9.222, 9.33], [8.326, 3.104, 6.548], [5.854, 4.994, 9.21], [3.648, 6.617, 5.273], [8.298, 6.214, 2.551], [8.135, 3.836, 1.444], [1.781, 3.951, 9.387], [5.69, 3.3, 2.403], [0.287, 5.792, 9.374], [9.966, 3.48, 9.406], [9.515, 9.036, 0.0], [1.78, 7.516, 6.58], [2.71, 6.72, 8.721], [6.585, 6.928, 4.202], [1.465, 5.281, 2.257], [0.564, 3.481, 5.0], [7.424, 5.647, 7.038], [8.316, 8.044, 6.149], [4.351, 3.521, 10.666], [7.458, 2.633, 9.037], [4.344, 5.566, 2.929], [2.706, 0.778, 8.195], [2.477, 9.742, 3.969], [9.589, 9.699, 4.034], [10.225, 5.002, 7.146], [9.034, 1.319, 10.702], [6.5, 1.026, 1.347], [2.649, 1.733, 5.681], [5.06, 9.654, 3.085], [9.222, 0.876, 2.256]], "Si": [[3.723, 0.078, 9.235], [6.184, 6.119, 10.32], [0.293, 4.209, 8.394], [5.753, 10.422, 4.304], [7.368, 9.33, 6.455], [3.971, 5.239, 4.463], [9.168, 4.939, 2.004], [3.001, 6.442, 6.869], [3.469, 9.915, 2.716], [9.901, 0.476, 3.776], [8.977, 2.16, 9.291]]}}, "run_times": ["melt and quench on the learned potential PET-MAD-S 1.6 (with VASP's single points, to correct its pressure), 6 runs (98 to 101 atoms): 3,111 to 9,680 s each on 4 vCPUs (AMD EPYC, Intel Xeon).", "r²SCAN+rVV10 relaxation in VASP, 6 runs (98 to 101 atoms): 204 to 615 s each on 16 vCPUs (AMD EPYC, Intel Xeon).", "r²SCAN response to a field in VASP, 4 runs (98 to 101 atoms): 1,022 to 1,532 s each on 16 vCPUs (AMD EPYC, Intel Xeon).", "r²SCAN+rVV10 force constants in VASP, 4 runs (98 to 101 atoms): 485 to 759 s each on 16 vCPUs (AMD EPYC, Intel Xeon).", "r²SCAN+rVV10 elastic constants in VASP, 6 runs (98 to 101 atoms): 823 to 1,363 s each on 16 vCPUs (AMD EPYC, Intel Xeon).", "HSE06 levels in VASP, 4 runs (98 to 101 atoms): 145 to 221 s each on 16 vCPUs (AMD EPYC, Intel Xeon).", "r²SCAN optical spectrum in VASP, 4 runs (98 to 101 atoms): 382 to 922 s each on 16 vCPUs (AMD EPYC, Intel Xeon)."]}